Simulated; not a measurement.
{"formula": "CoNi4Ga5", "space_group": "P4/mmm", "property": "magnetic ground state among collinear orders", "method": {"name": "r²SCAN", "program": "dft", "known_error": "On metals of V to Ni other than oxides and halides in our tests, it told rightly whether a magnet has a net moment or is an antiferromagnet in 82 of 96, made strong magnets' net moments 14% too large on average, and gave moments to 13 of 22 that have no magnetic order. Its competing phases and elements may have used any of our builds. Put on one zero, their energies agreed within 0.13 meV per atom in nine of ten, but about one magnetic run in fifty ended in another state."}, "notes": ["The moments are spins alone, and a site's is that within a sphere whose radius is about 0.4 of its atom's shortest bond.", "A label such as Ni1 counts that element's sites, in the structure's order.", "The polarisation is averaged over about 0.1 eV.", "Moments that are too large can reverse the polarisation's sign, as they do in iron.", "r²SCAN puts the magnetic metals Cr, Fe and Co too low in energy beside many of their compounds, so one that has been made can seem unstable, most of all where that element is among its competing phases.", "In our tests r²SCAN made most magnetic metals' net moments too large, a few by over half. A weak moment can be several times too large, and even a large one may not be real."], "caution": "Some of these results are doubtful; see the notes after them.", "values": {"magnetic_order": "ferromagnetic", "kind_of_order_is_decided_in_this_method": true, "net_moment_μB_per_formula_unit": 0.85, "magnetisation_T": 0.084, "site_moments_μB": {"Co": 0.86, "Ni1": 0.06}, "spin_polarisation_at_fermi_level_percent": 2, "list_of_orders": [{"order": "parallel spins", "energy_meV_per_magnetic_atom": 0}, {"order": "spins opposed in none of the Co–Co pairs at 2.89 Å and all at 14.25 Å", "energy_meV_per_magnetic_atom": 4.0}, {"order": "spins opposed in 1/4 of the Co–Co pairs at 2.89 Å and none at 14.25 Å", "energy_meV_per_magnetic_atom": 26}, {"order": "spins opposed in half of the Co–Co pairs at 2.89 Å and all at 14.25 Å", "energy_meV_per_magnetic_atom": 29}, {"order": "spins opposed in all of the Co–Co pairs at 2.89 Å and all at 14.25 Å", "energy_meV_per_magnetic_atom": 89}]}, "structure": {"cell": {"a": 2.888, "c": 14.245}, "sites": [["Co", "1a", 0, 0, 0], ["Ni", "2g", 0, 0, 0.1992], ["Ni", "2g", 0, 0, 0.3987], ["Ga", "1d", 0.5, 0.5, 0.5], ["Ga", "2h", 0.5, 0.5, 0.0979], ["Ga", "2h", 0.5, 0.5, 0.2994]], "relaxed_in": "r²SCAN", "starting_structure": "a calculated one from the Alexandria database"}, "ground_state": {"method": "r²SCAN", "program": "dft", "energy_above_hull_meV_per_atom": 49}, "notes_on_the_results": {"notes": ["By their coarse meshes of k-points, the list's energies can be several meV off.", "This is the lowest state found from ten collinear starts. The list's distances and energies, per Co, are from rougher runs with fewer k-points, on the structure relaxed from parallel spins. With the full k-points, and relaxed only where that promised a gain, the best other state lies 4.2 meV per Co higher. The list leaves out further states, from +29 up."]}}